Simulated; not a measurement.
{"formula": "CoTe2I", "space_group": "C2/m", "property": "relaxed structure and formation energy", "method": {"name": "r²SCAN+rVV10", "program": "dft", "known_error": "On layered crystals in our tests, it missed measured formation enthalpies by 0.08 eV per atom and volumes by 1.9% on average. Its competing phases and elements may have used any of our builds. Put on one zero, their energies agreed within 0.13 meV per atom in nine of ten, but about one magnetic run in fifty ended in another state."}, "notes": ["The values with spin–orbit coupling rest on a further run, with no atom moved. All the others leave it out.", "The hull is built from a list of measured and predicted phases of these elements, in the same method. Most of those were relaxed by a learned potential and then loosely by DFT, which in a few left the potential's cell as it was.", "In our tests the cohesive energies of 22 transition metals missed by 0.4 eV per atom on average, and a compound carries its elements' errors in proportion.", "The states at the Fermi level are averaged over about 0.1 eV.", "A label such as Te1 counts that element's sites, in the structure's order.", "Our list of phases has no other structure of this formula, so none was compared."], "caution": "Some of these results are doubtful; see the notes after them.", "values": {"formation_energy_eV_per_atom": -0.126, "energy_above_hull_meV_per_atom": 56, "cohesive_energy_eV_per_atom": 2.99, "band_gap_eV": 0.0, "states_at_fermi_level_per_eV_per_atom": 0.62, "unenhanced_sommerfeld_coefficient_mJ_per_K2_per_mol_of_atoms": 1.47, "density_g_per_cm3": 6.9, "volume_Å3_per_atom": 26.53, "magnetic_order": "none", "formation_energy_with_spin_orbit_eV_per_atom": -0.13, "band_gap_with_spin_orbit_eV": 0.0, "states_at_fermi_level_with_spin_orbit_per_eV_per_atom": 0.61, "dimensions_of_bonding": 2, "is_polar": false, "nearest_neighbours_Å": {"Co–Te": 2.49, "Co–I": 2.56}, "neighbours": {"Co": "5 Te (1 at 2.49, 2 at 2.55 and 2 at 2.56 Å) and 1 I at 2.56 Å [CoTe₅I octahedron, angles 81 to 96°]", "Te1": "3 Co (1 at 2.49 and 2 at 2.55 Å)", "Te2": "2 Co at 2.56 Å (93° apart) and 1 Te at 2.87 Å", "I": "1 Co at 2.56 Å"}, "shortest_distances_of_other_pairs_Å": {"Co–Co": 3.72}, "lowest_mixture_of_other_formulas": [{"formula": "CoTe2", "space_group": "Pnnm", "share_of_atoms": 0.675, "formation_energy_eV_per_atom": -0.192, "structure_is_from": "the Materials Project"}, {"formula": "TeI4", "space_group": "Pnma", "share_of_atoms": 0.25, "formation_energy_eV_per_atom": -0.13, "structure_is_from": "the Materials Project"}, {"formula": "CoI2", "space_group": "I-42d", "share_of_atoms": 0.075, "formation_energy_eV_per_atom": -0.259, "structure_is_from": "our own calculations"}], "energy_above_that_mixture_meV_per_atom": 56}, "structure": {"cell": {"a": 13.393, "b": 3.722, "c": 8.583, "beta": 97.19}, "sites": [["Co", "4i", 0.1591, 0, 0.347], ["Te", "4i", 0.2093, 0, 0.6366], ["Te", "4i", 0.4721, 0, 0.6562], ["I", "4i", 0.1357, 0, 0.0467]], "relaxed_in": "r²SCAN+rVV10", "before_relaxation": {"source": "a calculated one from the Alexandria database", "space_group": "C2/m", "cell": {"a": 12.955, "b": 3.758, "c": 10.951, "beta": 94.46}, "sites": [["Co", "4i", 0.1636, 0, 0.3787], ["Te", "4i", 0.2012, 0, 0.6064], ["Te", "4i", 0.4691, 0, 0.6244], ["I", "4i", 0.1484, 0, 0.1419]]}}, "notes_on_the_results": {"notes": ["DFT reaches this structure both by itself and after a learned potential has taken the relaxation's first steps. No distortion of lower symmetry was looked for, except any that an order of spins or orbitals brings, so the crystal may be unstable against one.", "The crystal's relaxation moved far from the starting structure.", "Through its 5 Te and 1 I, Co shares edges with 4 Co.", "The strongest bonds, judged by their lengths, form layers, and the shortest contact between those is I–I at 3.62 Å.", "The formation energy is relative to ferromagnetic fcc Co (lower in r²SCAN+rVV10 than its usual form), trigonal Te and solid I₂.", "The CoI₂ in the mixture lies 16 meV per atom below a measured form, which is in space group P-3m1 (COD 9009100).", "No lower state came from starting with parallel or opposed spins."]}, "run_times": {"relaxation_and_ground_state": ["The learned potential PET-OMat, first guess at the structure, which DFT may not use (8 atoms): 12 s on 4 vCPUs (AMD EPYC).", "r²SCAN+rVV10 single point, 2 runs (8 atoms, spin-polarised): 29 s (48 k-points) and 51 s (40 k-points) on 4 vCPUs (Intel Xeon).", "r²SCAN+rVV10 single point, 20 runs (light settings): from 7 s (8 atoms, 288 k-points) to 56 s (16 atoms, 120 k-points, spin-polarised) on 16 vCPUs, summing to 7.8 min.", "r²SCAN+rVV10 relaxation, 6 runs (8 atoms): from 19 s (80 k-points, 7 steps) to 41 s (450 k-points, 8 steps) on 16 vCPUs, summing to 2.7 min.", "r²SCAN+rVV10 single point with band energies (8 atoms, 240 k-points, bands at 301 k-points): 28 s on 16 vCPUs (Intel Xeon).", "r²SCAN+rVV10 single point with density of states (8 atoms, 96 k-points, 768-point k-mesh for the density of states): 23 s on 16 vCPUs (Intel Xeon).", "r²SCAN+rVV10+SOC single point with density of states (8 atoms, 96 k-points, 768-point k-mesh for the density of states): 57 s on 16 vCPUs (Intel Xeon).", "Together these used 3.4 vCPU-hours."]}}